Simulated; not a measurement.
{"formula": "Mn5Si3", "space_group": "P6_3/mcm", "property": "surface energy and work function", "of": {"face": "(0 0 0 1)", "termination": "half a plane of Mn, with Mn3Si3 at 1.21 Å beneath it as cut"}, "method": {"name": "r²SCAN on a slab", "program": "dft", "known_error": "In our r²SCAN tests on four faces of Fe and Ni, work functions were 0.25 to 1.0 eV too low, and Fe's mean surface energy matched measurement; other magnets' are untested."}, "notes": ["The slab was started in the crystal's magnetic order, and no other was tried at the face.", "The surface stress is rough: in our test on one face of a metal, it went from 0.8 to 1.9 N/m with the mesh and the thickness.", "The moments are sizes, for each element's outermost atoms, however deep those lie. Each is within a sphere whose radius is about 0.4 of its atom's shortest bond, so a change in that bond at the face changes the value by that alone.", "The cut leaves half of one plane on each side, and a face that ends in a whole plane can have very different values.", "The cut breaks 33.4 Mn–Mn (2.41 to 2.95 Å) and 28.6 Mn–Si (2.44 to 2.65 Å) bonds per nm², for the two new faces together.", "The slab is bare and stoichiometric. A learned potential (PET-OMat) chose its cut and starting positions, from which r²SCAN relaxed it. A reconstruction may have been missed, and no other thickness was tried.", "The remaining notes are on the crystal's structure and ground state.", "r²SCAN can give a metal moments that are too large, or that the real one lacks, and can choose the wrong order.", "r²SCAN's large moments on Mn made several metals' volumes over 5% too large in our tests."], "values": {"surface_energy_J_per_m2": 1.79, "work_function_eV": 3.46, "tensile_surface_stress_averaged_over_directions_N_per_m": 0.2, "outer_atoms_move_out_from_slab_middle_A": {"Mn": 0.01}, "moment_within_spheres_of_topmost_atoms_μB": {"Mn": 3.55}, "their_moment_within_spheres_in_the_crystal_μB": {"Mn": 2.34}}, "structure": {"cell": {"a": 6.961, "c": 4.822}, "sites": [["Mn", "4d", "1/3", "2/3", 0], ["Mn", "6g", 0.2428, 0, 0.25], ["Si", "6g", 0.5999, 0, 0.25]], "relaxed_in": "r²SCAN", "starting_structure": "a measured one from the Crystallography Open Database", "slab": {"atoms": 48, "thickness_A": 14.5, "surface_cell": {"a": 6.96, "b": 6.96, "gamma": 120.0}}}, "ground_state": {"method": "r²SCAN", "program": "dft", "energy_above_hull_meV_per_atom": 0, "magnetic_order": "ferromagnetic"}, "notes_on_the_results": {"notes": ["Another cut of this face gives 1.74 J/m², as the mean of its two sides."]}, "run_times": {"this_property": ["The learned potential PET-OMat, first guess at the structure, which DFT may not use (16 atoms): 7 s on 4 vCPUs (AMD EPYC).", "The learned potential PET-OMat, screening and relaxations of candidate slabs, 3 runs (at most 96 atoms): from 45 s (1 face) to 2.0 min (11 faces) on 16 vCPUs (Intel Xeon), summing to 3.8 min.", "r²SCAN relaxation in a fixed cell, 5 runs (spin-polarised, cell with vacuum): from 4.8 min (32 atoms, 48 k-points, 4 steps) to 40 min (48 atoms, 30 k-points, 13 steps) on 16 vCPUs (AMD EPYC), summing to 98 min.", "r²SCAN single point, 8 runs (spin-polarised): from 43 s (16 atoms, 896 k-points) to 27 min (48 atoms, 56 k-points, cell with vacuum) on 16 vCPUs (AMD EPYC), summing to 55 min.", "Together these used 42 vCPU-hours.", "These runs were for 5 cuts of its faces together."]}}